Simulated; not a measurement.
{"formula": "Cs3Bi", "space_group": "Fm-3m", "property": "Seebeck coefficient against doping and temperature", "of": {"carriers": "electrons"}, "method": {"name": "Boltzmann equation at a constant relaxation time, on HSE06's bands with spin–orbit coupling, as our own script fitted them to its levels and r²SCAN's", "program": "The DFT code and BoltzTraP2 26.3.1", "known_error": "In our tests on 16 doped crystals with gaps under 1 eV in r²SCAN, it missed 66 measured coefficients by 20 μV/K in the median, and nine in ten by under 70."}, "notes": ["BoltzTraP2 interpolated the bands from 49 k-points that symmetry leaves distinct, and misses further points near the edges by about 1 meV.", "The undoped values hang on the gap, and the coefficient above all on the assumption that electrons and holes have the same relaxation time. At 300 K they hold only for a perfect crystal, since a real one's defects can outnumber so few carriers. At 300 K the coefficient can be tens of μV/K off, since the sums count no state over 18 kT from the Fermi level.", "Each mass is that of one parabolic band with as many electrons and the same conductivity or Seebeck coefficient. Those are of the electrons alone, and count the undoped crystal's own among them.", "While one sign of carrier conducts, the coefficient depends on how the relaxation time changes with energy, and not on its length. The second set of values has scattering in proportion to the density of states, which in doped crystals missed measurements by more, nearly always falling short, and sometimes had the wrong sign.", "Doping only moves the Fermi level in the static crystal's bands, which is crude at 10²¹ per cm³. Phonon drag and polarons are left out, and whether the crystal can be so doped or so heated isn't calculated.", "The remaining notes are on the crystal's structure and ground state.", "Without spin–orbit coupling, the gap in r²SCAN+rVV10 of a compound of Pb, Bi or Po can be far wider than the real one, as it is in PbTe and Bi₂Te₃.", "With spin–orbit coupling a gap in r²SCAN+rVV10 is usually too narrow, so it needn't be nearer the real one than the gap without."], "caution": "Some of these results are doubtful; see the notes after them.", "structure": {"cell": {"a": 9.218}, "sites": [["Cs", "4a", 0, 0, 0], ["Cs", "8c", 0.25, 0.25, 0.25], ["Bi", "4b", 0.5, 0.5, 0.5]], "relaxed_in": "r²SCAN+rVV10", "starting_structure": "a calculated one from the Materials Project"}, "values": {"net_doping_per_cm3": [1e+18, 1e+19, 1e+20, 1e+21], "seebeck_coefficient_microvolt_per_K": {"300 K": [-240, -88, -25, null], "600 K": [-329, -159, -52, null], "900 K": [-248, -208, -86, null]}, "seebeck_coefficient_with_scattering_by_density_of_states_microvolt_per_K": {"300 K": [-189, -48, -10, null], "600 K": [-272, -104, -17, null], "900 K": [-265, -148, -25, null]}, "conductivity_over_relaxation_time_1e18_per_ohm_m_s": {"300 K": [0.19, 1.7, 13, null], "600 K": [0.17, 1.6, 13, null], "900 K": [0.36, 1.5, 12, null]}, "undoped_seebeck_coefficient_microvolt_per_K": {"300 K": -549, "600 K": -284, "900 K": -210}, "undoped_seebeck_coefficient_with_scattering_by_density_of_states_microvolt_per_K": {"300 K": -882, "600 K": -435, "900 K": -288}, "undoped_conductivity_over_relaxation_time_1e18_per_ohm_m_s": {"300 K": 5.9e-05, "600 K": 0.029, "900 K": 0.29}, "undoped_carriers_of_each_sign_per_cm3": {"300 K": 250000000000000.0, "600 K": 1.4e+17, "900 K": 1.6e+18}, "fermi_level_above_the_conduction_band_bottom_eV": {"300 K": [0.0, 0.11, 0.43, null], "600 K": [-0.07, 0.08, 0.42, null], "900 K": [-0.1, 0.05, 0.4, null]}, "conductivity_mass_in_electron_masses": {"300 K": [0.15, 0.17, 0.21, null], "600 K": [0.16, 0.18, 0.22, null], "900 K": [0.18, 0.19, 0.23, null]}, "seebeck_mass_in_electron_masses": {"300 K": [0.13, 0.14, 0.18, null], "600 K": [0.15, 0.15, 0.19, null], "900 K": [0.16, 0.17, 0.22, null]}, "highest_power_factor_over_relaxation_time_1e10_W_per_m_K2_s": {"300 K": 1.4, "600 K": 4.3, "900 K": 11}, "doping_at_that_power_factor_per_cm3": {"300 K": 4e+18, "600 K": 3e+19, "900 K": 2e+20}, "seebeck_coefficient_at_that_power_factor_microvolt_per_K": {"300 K": -133, "600 K": -107, "900 K": -81}, "with_a_coefficient_of_at_least_100_microvolt_per_K": {"highest_power_factor_over_relaxation_time_1e10_W_per_m_K2_s": {"900 K": 8.6}, "doping_at_that_power_factor_per_cm3": {"900 K": 7e+19}, "seebeck_coefficient_at_that_power_factor_microvolt_per_K": {"900 K": -100}}, "gap_of_these_bands_eV": 0.54}, "ground_state": {"method": "r²SCAN+rVV10", "program": "dft", "energy_above_hull_meV_per_atom": 0, "magnetic_order": "none"}, "notes_on_the_results": {"notes": ["The bands are r²SCAN's, corrected by a fit to HSE06's own levels at 44 k-points. Near the edges the fit misses a point that is left out of it by about 6 meV, on average.", "The bands have a gap of 0.54 eV, against a gap of 0.60 eV in r²SCAN with spin–orbit coupling.", "Within 0.3 eV of their bottom, the conduction bands have minima at Γ (one valley).", "The undoped crystal's own electrons and holes change the coefficient by 10 μV/K or more up to 10¹⁸ per cm³ at 900 K, and the second set's often at heavier doping and lower temperature too. Those values hang on the gap, and on giving electrons and holes the same relaxation time.", "A null Seebeck coefficient at one doping is where the Fermi level would lie over 0.5 eV beyond the gap, which wasn't calculated.", "The highest power factor is sought among the dopings of 10¹⁷ to 10²¹ per cm³ that give the coefficient the carriers' own sign, and leave the Fermi level within 0.5 eV of the gap. At 900 K it is still rising at one of those limits. At 900 K its coefficient is under 100 μV/K in size, so the carriers' own conduction of heat would leave a poor thermoelectric.", "The remaining notes are on the crystal's structure and ground state.", "Learned potentials relaxed some other structures of this formula and put them higher, and DFT didn't calculate them, so one may still be lower."]}, "run_times": {"this_property": ["r²SCAN single point, 2 runs (4 atoms): 3 s (6×6×6 k-mesh) and 9 s (4×4×4 k-mesh) on 4 vCPUs.", "r²SCAN single point with band energies, 2 runs (4 atoms, 5×5×5 k-mesh): 4 s (bands at 5 k-points) and 5 s (bands at 29 k-points) on 4 vCPUs (Intel Xeon 6975P-C).", "r²SCAN+SOC single point with band energies, 4 runs (4 atoms, 5×5×5 k-mesh): from 7 s (bands at 2 k-points) to 13 s (bands at 17 k-points) on 4 vCPUs, summing to 35 s.", "r²SCAN+SOC single point with band energies (4 atoms, 5×5×5 k-mesh, bands at 60 k-points): 19 s on 16 vCPUs (Intel Xeon).", "Gaussian-process model of a hybrid's correction to the bands, 3 runs: 1 to 3 s each on 4 vCPUs (Intel Xeon), summing to 5 s.", "HSE06+SOC single point with band energies, 2 runs (4 atoms, 4×4×4 k-mesh, light settings): 66 s (bands at 16 k-points) and 2.3 min (bands at 20 k-points) on 16 vCPUs.", "BoltzTraP2, band interpolation and Boltzmann transport (4 atoms, 5 bands, 49 irreducible k-points): 7 s on 4 vCPUs (Intel Xeon).", "BoltzTraP2, band interpolation and search for valleys (4 atoms, 5 bands, 49 irreducible k-points): 9 s on 4 vCPUs (Intel Xeon).", "Together these used 65 vCPU-minutes."]}}